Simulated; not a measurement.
{"step": "CH3C(C)OH* → CH3C(C)O* + H*", "face": "Ru(0001)", "about": "Part of a network of reactions for the thermal atomic layer deposition of Ru on itself. The slab was cut from the crystal at rev-vdW-DF2's lattice (a = 2.711, c = 4.276 Å), and is 6.4 Å thick, with its lowest 50% of atoms held. In rev-vdW-DF2's tests of this slab with Cl, CO and an adatom, a finer k-mesh than the energies' moved an energy of adsorption by up to 0.01 eV (0.5%), a wider cell (where the site was the same) by 0.01 eV (0.6%), and more held layers by 0.07 eV (3.3%), where the percentages are of those energies' mean size.", "method": "Plane-wave PAW DFT in our DFT code. rev-vdW-DF2 made the structures and vibrations, from starts that learned potentials proposed, and r²SCAN+rVV10, optB88-vdW and RPBE are single points on those structures. optB88-vdW is close kin to rev-vdW-DF2, so their agreement shows little, and RPBE has no dispersion, so it binds large fragments too weakly. A star marks what is adsorbed. Each fragment is alone in its cell on a clean face, where a film that grows is crowded and rough. Energies are electronic, with no zero-point energy unless they say so. The slab is Ru64, with its lowest 32 atoms held, in a cell of 1.02 nm² by 25 Å, with a dipole correction. Its k-mesh is 2×2 shifted for structures and 3×3 shifted for energies, which are extrapolated from a Gaussian smearing of 0.2 eV. Each energy had a search for lower electronic states. rev-vdW-DF2's also tested for a magnet, and the other methods have spin only where it found one. Wavenumbers are with the slab held still, so by the reduced mass the stretch of a bond to one of its atoms is too low, by up to about half where that atom is much the lighter. Reactants and products are each at their lowest found, and apart, from runs that aren't among those timed here. Atoms count as bonded within 1.22 times the sum of their covalent radii plus 0.1 Å, and hollows of different stacking aren't told apart.", "search": "The learned potential PET-MAD began 18 scans and 40 guesses with the bonds half made, and refined the lowest, which it also tried at 24 other places. Another learned potential climbed from 32 copies of the lowest tops. DFT tried 4 of the lowest paths, and a lower one may exist. Moves between sites and conformers are taken to be faster than the step. One calculator jumped between all these structures, which is the likely cause of any warning on its trajectory's energy.", "known_errors": ["Against 15 barriers of small molecules on Ru, Rh, Ir and NiAl, derived from measurements (three are those of functionals that match molecular beams, one of them RPBE), the mean absolute error was 0.41 eV (46% of the mean size) in rev-vdW-DF2, 0.50 (55%) in r²SCAN+rVV10, 0.35 (39%) in optB88-vdW and 0.16 (18%) in RPBE. On average rev-vdW-DF2 put the 7 from the gas 0.56 eV (77%) too low, the 5 splittings on the surface 0.29 eV (31%) too low and the 3 recombinations 0.28 eV (22%) too high. In rev-vdW-DF2, 29 differences between them of over 0.2 eV (0.87 on average) were 58% off, and 86% had the right sign. So rev-vdW-DF2 missed our pass mark (0.2 eV and 25%, with differences under 50% off and 85% right in sign). RPBE met it. Trends between faces are barely tested. No measured case had a halogen, a precursor or a large ligand, or was on Mo or a silicide.", "A random 162 steps were searched again on PET-MAD alone, about three times as hard and from another seed. In rev-vdW-DF2 its top was over 0.1 eV lower (about 14% of a typical barrier) in 24, and that much higher in 11. Only 10 of the lower ones were converged saddles that lead to the products, and those were at most 0.5 eV lower.", "As a test of the program alone, VASP made r²SCAN+rVV10 single points on the same structures for 1099 steps of smaller fragments without spin. Its barriers differed from our DFT code's by a mean 0.004 eV (0.6% of their mean size), and by at most 0.03."], "outcome": "The top is a saddle that was converged on DFT's forces, with a negative curvature along its mode. DFT relaxations from its two sides gave the structures before and after it. Those could stop at 0.05 eV/Å, so either may be a shelf and no true minimum.", "top_above_the_reactants_eV": {"rev-vdW-DF2": 0.6, "r²SCAN+rVV10": 0.67, "optB88-vdW": 0.62, "RPBE": 0.57, "range": "0.10 eV, 16% of their mean size (0.07 eV without RPBE)"}, "reaction_energy_eV": {"rev-vdW-DF2": -0.2, "r²SCAN+rVV10": -0.28, "optB88-vdW": -0.16, "RPBE": 0.01, "range": "0.29 eV, 178% of their mean size (0.12 eV without RPBE)", "signs": "too near zero to tell"}, "rates": {"about": "By transition-state theory, at kT/h over the highest in free energy of the top and the two sides, with no tunnelling, diffusion or count of equivalent paths. Where two fragments meet, a constant is per site, and is to be multiplied by both coverages. The adsorbate's atoms vibrate harmonically on a rigid slab, with imaginary modes and those under 50 cm⁻¹ raised to that, which understates the entropy of what is loosely bound.", "°C": [200, 300, 400], "forward": {"rev-vdW-DF2_zero_point_change_to_the_top_eV": -0.19, "rev-vdW-DF2_prefactor_over_the_top_at_300_°C_per_s": "2.1e+13", "log10_rate_constant_per_s": {"rev-vdW-DF2": [8.9, 9.7, 10.3], "r²SCAN+rVV10": [8.2, 9.2, 9.8], "optB88-vdW": [8.7, 9.6, 10.2], "RPBE": [9.2, 10.0, 10.6], "range": [1.0, 0.8, 0.8], "range_without_RPBE": [0.7, 0.5, 0.5]}}, "backward": {"rev-vdW-DF2_zero_point_change_to_the_top_eV": -0.03, "rev-vdW-DF2_prefactor_over_the_top_at_300_°C_per_s": "7.2e+13", "log10_rate_constant_per_s": {"rev-vdW-DF2": [5.6, 7.1, 8.2], "r²SCAN+rVV10": [4.0, 5.8, 7.0], "optB88-vdW": [5.8, 7.3, 8.3], "RPBE": [8.2, 9.2, 10.0], "range": [4.2, 3.4, 3.0], "range_without_RPBE": [1.8, 1.5, 1.3]}}}, "in_rev-vdW-DF2": {"apart": {"CH3C(C)OH*": "C to 3 Ru", "CH3C(C)O*": "C to 3 Ru; C to 1 Ru; O to 1 Ru", "H*": "H to 3 Ru"}, "along_the_path": {"before": {"eV_against_the_top_on_the_structures_mesh": -0.61, "parting_O7–H8_Å": 0.99, "bonded": "C to 3 Ru"}, "top": {"eV_against_the_top_on_the_structures_mesh": 0.0, "parting_O7–H8_Å": 1.44, "bonded": "C to 3 Ru; H to 1 Ru"}, "after": {"eV_against_the_top_on_the_structures_mesh": -0.52, "parting_O7–H8_Å": 3.06, "bonded": "C to 3 Ru; H to 3 Ru"}}, "at_the_top": {"bonds_to_the_slab_Å": {"C1–Ru(s)": [2.02, 2.03, 2.05], "H8–Ru(s)": [1.83]}, "own_bonds_Å": {"C1–C2": 1.45, "C2–C3": 1.49, "C3–H4": 1.1, "C3–H5": 1.1, "C3–H6": 1.1, "C2–O7": 1.26}, "bader_charge_e": -0.42, "bader_charges_e": {"C1": -0.54, "C2": 0.82, "C3": 0.02, "H4": 0.05, "H5": 0.05, "H6": 0.03, "O7": -1.02, "H8": 0.17}, "work_function_eV": {"clean": 5.3, "with_it": 4.95}, "d_band_centre_of_the_bonded_atoms_when_clean_eV": -1.46, "largest_move_of_a_slab_atom_Å": 0.1, "wavenumbers_cm-1": "1073i 28 36 81 106 244 336 398 513 559 636 667 926 984 994 1086 1261 1338 1410 1421 1506 2948 3012 3042", "structure_Å": "C1 0.00 0.00 1.27; C2 -0.21 -0.01 2.70; C3 0.80 0.52 3.67; H4 1.12 -0.30 4.34; H5 0.33 1.29 4.30; H6 1.67 0.94 3.16; O7 -1.30 -0.49 3.12; H8 -1.86 -0.83 1.84; Ru(s) -1.44 -0.83 0.06; Ru(s) -0.01 1.64 0.07; Ru(s) 1.41 -0.82 0.07"}}, "run_times": ["a search for a fragment's poses with the learned potential PET-MAD (72 atoms): 458 s on 16 vCPUs (AMD EPYC).", "a search for a step's saddles with the learned potential PET-MAD (72 atoms): 571 s on 16 vCPUs (AMD EPYC).", "rev-vdW-DF2 search for a saddle and its ends in our DFT code, with the learned potential PET-MAD choosing the steps, 2 runs (72 atoms): 658 to 734 s each on 16 vCPUs (AMD EPYC).", "rev-vdW-DF2 relaxation of a slab in our DFT code (64 atoms): 29 s on 16 vCPUs (AMD EPYC).", "rev-vdW-DF2 single point on a slab in our DFT code, with a search for lower electronic states, 3 runs (64 to 72 atoms): 18 to 398 s each on 16 vCPUs (AMD EPYC).", "r²SCAN+rVV10 single point on a slab in our DFT code, with a search for lower electronic states, 2 runs (64 to 72 atoms): 115 to 178 s each on 16 vCPUs (AMD EPYC).", "optB88-vdW single point on a slab in our DFT code, with a search for lower electronic states, 2 runs (64 to 72 atoms): 35 to 84 s each on 16 vCPUs (AMD EPYC).", "RPBE single point on a slab in our DFT code, with a search for lower electronic states, 2 runs (64 to 72 atoms): 31 to 54 s each on 16 vCPUs (AMD EPYC).", "searches for saddles and their ends with a learned potential, and not DFT (72 atoms): 20 s on one shared H100.", "rev-vdW-DF2 force constants of an adsorbate by finite differences in our DFT code, 2 runs (72 atoms): 410 to 571 s each on 16 vCPUs (AMD EPYC)."]}